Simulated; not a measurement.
{"formula": "AgCr2Te4", "space_group": "Fd-3m", "property": "plasma frequency and Fermi velocity", "method": {"name": "r²SCAN+rVV10", "program": "The DFT code and BoltzTraP2 26.3.1", "known_error": "In our tests on 28 metals, its plasma frequencies missed the measured ones by 13% in the median and were mostly too high, most of all in the magnets Fe and FeSn, at 1.7 and 2.6 times the measured."}, "notes": ["BoltzTraP2 interpolated the bands from 29 irreducible k-points. The sums over the Fermi surface are at 300 K, without spin–orbit coupling. The plasma frequency is Drude's, unscreened. All electrons are taken to have one mean free path λ, which isn't calculated. Correlations that make electrons heavier are left out.", "These are the figures of the magnetic order that is given, and can change much with that order.", "The remaining notes are on the crystal's structure and ground state.", "r²SCAN+rVV10 can give a metal moments that are too large, or that the real one lacks, and can choose the wrong order."], "structure": {"origin_choice": 2, "cell": {"a": 11.422}, "sites": [["Ag", "8a", 0.125, 0.125, 0.125], ["Cr", "16d", 0.5, 0.5, 0.5], ["Te", "32e", 0.2618, 0.2618, 0.2618]], "relaxed_in": "r²SCAN+rVV10", "starting_structure": "a measured one from the Crystallography Open Database"}, "values": {"plasma_frequency_eV": 2.65, "rms_fermi_velocity_1e5_m_per_s": 4.32, "resistivity_times_mean_free_path_1e-16_ohm_m2": 33.3, "spin_polarisation_of_current_percent": 2}, "ground_state": {"method": "r²SCAN+rVV10", "program": "dft", "energy_above_hull_meV_per_atom": 0, "magnetic_order": "ferromagnetic"}, "notes_on_the_results": {"notes": ["The mean plasma frequency is 1.89 eV for the majority spin and 1.85 eV for the minority spin, which add in squares. In these sums the two spins have 0.24 and 0.14 states per eV and atom, with root-mean-square velocities of 3.87 and 5.01 × 10⁵ m/s. With one relaxation time, the current's spin polarisation is 2%, in favour of the majority spin.", "The remaining notes are on the crystal's structure and ground state.", "Spin–orbit coupling takes the ground state's density of states at the Fermi level from 0.37 to 0.29 per eV per atom."]}, "run_times": {"this_property": ["r²SCAN+rVV10 single point with band energies, 3 runs (14 atoms, 6×6×6 k-mesh, spin-polarised): from 13 s (bands at 16 k-points) to 53 s (bands at 320 k-points) on 16 vCPUs (AMD EPYC), summing to 84 s.", "BoltzTraP2, band interpolation and Boltzmann transport, 2 runs (14 atoms, 7 bands): 4 s (16 irreducible k-points) and 4 s (29 irreducible k-points) on 4 vCPUs (AMD EPYC).", "Together these used 23 vCPU-minutes."]}}